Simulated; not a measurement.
{"formula": "TlYbSe2", "space_group": "R-3m", "property": "relaxed structure and formation energy", "method": {"name": "r²SCAN+rVV10", "program": "our DFT code", "known_error": "On compounds with a large volume per atom in our tests, it missed measured formation enthalpies by 0.06 eV per atom and volumes by 1.7% on average."}, "notes": ["A learned potential took the relaxation's first steps, and DFT finished it. No distortion of lower symmetry was looked for, except any that an order of spins or orbitals brings, so the crystal may be unstable against one.", "The hull is built from a list of measured and predicted phases of these elements, in the same method. Most of those were relaxed by a learned potential and then loosely by DFT, which in a few left the potential's cell as it was.", "Without spin–orbit coupling, which lowers free atoms of Tl, Pb, Bi and Po, the cohesive energy is too high.", "The states at the Fermi level are averaged over about 0.1 eV.", "The formation energy is relative to hcp Tl, fcc Yb and trigonal Se.", "Our list of phases has no other structure of this formula, so none was compared.", "r²SCAN binds trivalent Yb too weakly, by about 0.6 eV for each Yb atom beyond its usual error, and divalent YbCl₂ by 0.4, in our tests against measurement. It also puts Yb's filled 4f levels too high, which narrows the gap of a compound of divalent Yb or closes it.", "r²SCAN+rVV10 can give a metal moments that are too large, or that the real one lacks, and can choose the wrong order."], "caution": "Some of these results are doubtful; see the notes after them.", "structure": {"cell": {"a": 4.147, "c": 22.252}, "sites": [["Tl", "3a", 0, 0, 0], ["Yb", "3b", 0, 0, 0.5], ["Se", "6c", 0, 0, 0.2355]], "relaxed_in": "r²SCAN+rVV10", "before_relaxation": {"source": "a calculated one from the Materials Project", "space_group": "R-3m", "cell": {"a": 4.264, "c": 21.294}, "sites": [["Tl", "3a", 0, 0, 0], ["Yb", "3b", 0, 0, 0.5], ["Se", "6c", 0, 0, 0.2437]]}}, "values": {"formation_energy_eV_per_atom": -1.412, "energy_above_hull_meV_per_atom": 0, "cohesive_energy_eV_per_atom": 3.91, "band_gap_eV": 0.0, "states_at_fermi_level_per_eV_per_atom": 0.66, "unenhanced_sommerfeld_coefficient_mJ_per_K2_per_mol_of_atoms": 1.55, "density_g_per_cm3": 8.05, "volume_Å3_per_atom": 27.62, "magnetic_order": "antiferromagnetic", "kind_of_order_is_decided_in_this_method": true, "net_moment_μB_per_formula_unit": 0.0, "formation_energy_with_spin_orbit_eV_per_atom": -1.395, "band_gap_with_spin_orbit_eV": 0.0, "states_at_fermi_level_with_spin_orbit_per_eV_per_atom": 0.83, "dimensions_of_bonding": 3, "is_polar": false, "nearest_neighbours_Å": {"Yb–Se": 2.84, "Tl–Se": 3.24}, "neighbours": {"Tl": "6 Se at 3.24 Å [TlSe₆ octahedron, angles 80 to 100°]", "Yb": "6 Se at 2.84 Å [YbSe₆ octahedron, angles 86 to 94°]", "Se": "3 Yb at 2.84 Å and 3 Tl at 3.24 Å"}, "lowest_mixture_of_other_formulas": [{"formula": "TlYb3Se4", "space_group": "P6_3/mmc", "share_of_atoms": 0.667, "formation_energy_eV_per_atom": -1.918, "structure_is_by_analogy": true}, {"formula": "TlSe", "space_group": "I4/mcm", "share_of_atoms": 0.333, "formation_energy_eV_per_atom": -0.371, "structure_is_from": "the Materials Project"}], "energy_above_that_mixture_meV_per_atom": -9}, "measured": ["Measurements find no magnetic order, down to 0.02 K, by AC susceptibility and heat capacity, on a powder (Belbase et al., arXiv:2504.05436, 2025)."], "notes_on_the_results": {"notes": ["The values with spin–orbit coupling rest on a further run, with no atom moved and the spins started along c. All the others leave it out. In our tests on six compounds, our DFT code and VASP differed by 0.01 eV per atom on average in the coupling's effect on the formation energy. The coupling's change in the states at the Fermi level is so large that it may come from a sharp peak in the density of states, and is then unreliable.", "The relaxed crystal is itself among the listed phases, one from the Materials Project, and the Materials Project or the COD lists a sample in its space group.", "With an open 4f shell on Yb, the crystal may really have a gap: in our tests r²SCAN left none in NaYbS₂, to which HSE06 gave 2.2 eV."]}, "run_times": {"relaxation_and_ground_state": ["Our DFT code, r²SCAN+rVV10 single point, 9 runs: from 8 s (4 atoms, 400 k-points, light settings) to 40 s (4 atoms, 196 k-points, spin-polarised, light settings) on 4 vCPUs (AMD EPYC), summing to 4.3 min.", "Our DFT code, r²SCAN+rVV10 single point, 6 runs (spin-polarised, light settings): from 26 s (8 atoms, 200 k-points) to 64 s (16 atoms, 128 k-points) on 16 vCPUs, summing to 3.8 min.", "Our DFT code, r²SCAN+rVV10 relaxation, 3 runs (spin-polarised): from 86 s (4 atoms, 392 k-points, 7 steps) to 3.9 min (8 atoms, 1,024 k-points, 5 steps) on 16 vCPUs (AMD EPYC), summing to 7.0 min.", "Our DFT code, r²SCAN+rVV10 single point with band energies (8 atoms, 1,024 k-points, bands at 282 k-points, spin-polarised): 3.5 min on 16 vCPUs (Intel Xeon).", "Our DFT code, r²SCAN+rVV10 single point with density of states (8 atoms, 80 k-points, 640-point k-mesh for the density of states, spin-polarised): 39 s on 16 vCPUs (AMD EPYC).", "Our DFT code, r²SCAN+rVV10+SOC single point with density of states (8 atoms, 80 k-points, 640-point k-mesh for the density of states): 2.8 min on 16 vCPUs (AMD EPYC).", "Together these used 5.0 vCPU-hours."]}}